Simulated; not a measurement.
{"formula": "MnSb4O12", "space_group": "P1", "property": "magnetic ground state among collinear orders", "method": {"name": "r²SCAN+U (U = 1.7 eV on Mn)", "program": "dft", "known_error": "On oxides and halides with a U in our tests, it told rightly whether a magnet has a net moment or is an antiferromagnet in 158 of 184, missed measured ordered moments by 0.3 μB on average, and gave an order to 10 of 11 that really have none. Its competing phases and elements may have used any of our builds. Put on one zero, their energies agreed within 0.13 meV per atom in nine of ten, but about one magnetic run in fifty ended in another state."}, "notes": ["The moments are spins alone, and a site's is that within a sphere whose radius is about 0.4 of its atom's shortest bond.", "A label such as O11 counts that element's sites, in the structure's order.", "The values with spin–orbit coupling rest on a further run, with no atom moved and the spins started along c. All the others leave it out.", "In our tests on oxides, the gap in r²SCAN with a U missed measured ones by 0.5 eV on average, and was about as often too wide as too narrow."], "caution": "Some of these results are doubtful; see the notes after them.", "values": {"magnetic_order": "antiferromagnetic", "kind_of_order_is_decided_in_this_method": true, "net_moment_μB_per_formula_unit": 0.0, "site_moments_μB": {"Mn": [2.56, -2.56], "O11": [0.03, -0.03], "O12": [0.03, -0.03]}, "with_spin_orbit": {"sizes_of_spin_moments_μB": {"Mn": 2.55}}, "without_it_on_the_same_k_points": {"sizes_of_spin_moments_μB": {"Mn": 2.56}}, "list_of_orders": [{"order": "the ground state's order (spins opposed in all of the Mn–Mn pairs at 4.99 Å, all at 5.43 Å and half at 7.44 Å)", "energy_meV_per_magnetic_atom": -1.6}, {"order": "spins opposed in all of the Mn–Mn pairs at 4.99 Å, all at 5.43 Å and none at 7.44 Å", "energy_meV_per_magnetic_atom": -1.6}, {"order": "spins opposed in all of the Mn–Mn pairs at 4.99 Å, none at 5.43 Å and all at 7.44 Å", "energy_meV_per_magnetic_atom": -1.3}, {"order": "spins opposed in all of the Mn–Mn pairs at 4.99 Å, none at 5.43 Å and half at 7.44 Å", "energy_meV_per_magnetic_atom": -1.3}, {"order": "parallel spins", "energy_meV_per_magnetic_atom": 0}]}, "structure": {"cell": {"a": 4.995, "b": 5.426, "c": 7.442, "alpha": 95.66, "beta": 90.75, "gamma": 90.9}, "sites": [["Mn", "1a", -0.0003, 0.0006, 0.0001], ["Sb", "1a", 0.0006, 0.3882, 0.3203], ["Sb", "1a", 0.4939, 0.8562, 0.7846], ["Sb", "1a", 0.5072, 0.8647, 0.3096], ["Sb", "1a", 0.9879, 0.3901, 0.789], ["O", "1a", 0.1522, 0.379, 0.562], ["O", "1a", 0.1692, 0.7032, 0.8907], ["O", "1a", 0.1744, 0.05, 0.2238], ["O", "1a", 0.285, 0.1589, 0.8849], ["O", "1a", 0.3128, 0.5575, 0.2323], ["O", "1a", 0.3544, 0.8856, 0.5512], ["O", "1a", 0.6519, 0.5333, 0.7379], ["O", "1a", 0.661, 0.8595, 0.0447], ["O", "1a", 0.6871, 0.185, 0.3682], ["O", "1a", 0.8226, 0.6941, 0.3755], ["O", "1a", 0.8353, 0.0385, 0.7666], ["O", "1a", 0.8841, 0.3243, 0.047]], "relaxed_in": "r²SCAN+U (U = 1.7 eV on Mn)", "starting_structure": "a calculated one from the Materials Project"}, "ground_state": {"method": "r²SCAN+U", "program": "dft", "energy_above_hull_meV_per_atom": 50}, "notes_on_the_results": {"notes": ["By their coarse meshes of k-points, the list's energies can be several meV off.", "Spins are opposed in all of the Mn–Mn pairs at 4.99 Å and in all at 5.43 Å. The spins form alternating (1 −1 1) layers, 3.4 Å apart.", "This is the lowest state found from nine collinear starts. The list's distances and energies, per Mn, are from rougher runs with fewer k-points, on the structure relaxed from parallel spins. With the full k-points, and relaxed only where that promised a gain, this state lies 1.6 meV per Mn below parallel spins. Relaxing this order promised next to no gain, so its structure is the one to which the parallel start relaxed. The list leaves out further states, from −0.6 up."]}}